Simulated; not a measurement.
{"formula": "K2GeSeS2", "space_group": "P-1", "property": "effective masses", "method": {"name": "r²SCAN+rVV10 without spin–orbit coupling or phonons, as the bare bands' conductivity masses, averaged over each edge's carriers at 300 K", "program": "The DFT code and BoltzTraP2 26.3.1", "known_error": "We have no test on bands as narrow as its holes', whose masses depend strongly on the functional, and whose real carriers often hop as small polarons, while in our tests the electrons' masses of 12 semiconductors were 8% off HSE06's."}, "notes": ["A carrier's mass is the harmonic mean over directions.", "The distance to the next band is the least at one k-point, among the states within 0.1 eV of the edge.", "Coordinates of k are in the reciprocal axes of the conventional cell.", "The remaining notes are on the crystal's structure and ground state.", "The gap in r²SCAN+rVV10 is typically 20 to 30% too narrow, by our tests."], "values": {"electron_mass_mₑ": 1.5, "electron_masses_by_direction_mₑ": {"at 8° from c": 0.75, "at 24° from [11−1]": 2.3, "at 12° from the normal to the bc plane": 4.2}, "electron_density_of_states_mass_mₑ": 2.0, "effective_density_of_conduction_states_at_300_K_per_cm3": 7.3e+19, "conduction_bottom_at": "zone-boundary point k = (0, 0.5, 0)", "distance_to_the_next_conduction_band_eV": 0.56, "hole_mass_mₑ": 4.0, "hole_masses_by_direction_mₑ": {"at 21° from [11−1]": 3.1, "at 23° from the normal to the bc plane": 4.1, "at 19° from c": 5.3}, "hole_density_of_states_mass_mₑ": 8.1, "effective_density_of_valence_states_at_300_K_per_cm3": 5.7e+20, "valence_top_at": "near k = (0.3, 0.55, −0.25)", "distance_to_the_next_valence_band_eV": 0.0}, "structure": {"cell": {"a": 6.68, "b": 7.276, "c": 8.187, "alpha": 74.66, "beta": 71.65, "gamma": 67.2}, "sites": [["K", "2i", 0.0938, 0.1881, 0.1327], ["K", "2i", 0.3631, 0.5442, 0.301], ["Ge", "2i", 0.365, 0.0553, 0.6854], ["Se", "2i", 0.1549, 0.3838, 0.7194], ["S", "2i", 0.2847, 0.9527, 0.4766], ["S", "2i", 0.3751, 0.8242, 0.914]], "relaxed_in": "r²SCAN+rVV10", "starting_structure": "a calculated one from the Open Quantum Materials Database"}, "ground_state": {"method": "r²SCAN+rVV10", "program": "dft", "energy_above_hull_meV_per_atom": 2, "magnetic_order": "none"}, "run_times": {"this_property": ["r²SCAN+rVV10 single point with band energies, 5 runs (12 atoms, 36 k-points): from 11 s (bands at 285 k-points) to 30 s (bands at 320 k-points) on 16 vCPUs (Intel Xeon), summing to 1.9 min.", "r²SCAN+rVV10 single point with band energies (12 atoms, 36 k-points, bands at 1 k-point): 12 s on 4 vCPUs (Intel Xeon).", "BoltzTraP2, band interpolation and Boltzmann transport (12 atoms, 7 bands, 602 irreducible k-points): 12 s on 4 vCPUs (AMD EPYC).", "Together these used 31 vCPU-minutes."]}}